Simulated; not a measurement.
{"formula": "Tl3SBr", "space_group": "C2/m", "property": "band gap", "method": {"name": "HSE06, without phonons or spin–orbit coupling, but for the values that name the coupling", "program": "dft", "known_error": "In our tests on 27 semiconductors to which it gave under 1 eV, HSE06 missed the measured gap by 0.2 eV on average."}, "notes": ["HSE06's band edges were sought on its k-mesh, at points where the ground state's bands lie at or near their edges, and where its own levels pointed to a narrower gap. So a place that symmetry doesn't fix is usually taken from those bands, and is only rough.", "The change that spin–orbit coupling makes to the gap is from HSE06 made self-consistent with it.", "In our tests on five halides of Tl or Pb, HSE06's gap with the coupling was 0.4 to 1.0 eV narrower than the measured one.", "Coordinates of k are in the reciprocal axes of the conventional cell."], "structure": {"cell": {"a": 12.4, "b": 4.191, "c": 12.447, "beta": 104.17}, "sites": [["Tl", "4i", 0.1065, 0, 0.176], ["Tl", "4i", 0.1277, 0, 0.6075], ["Tl", "4i", 0.3868, 0, 0.0745], ["S", "4i", 0.2277, 0, 0.8452], ["Br", "4i", 0.4291, 0, 0.631]], "relaxed_in": "r²SCAN+rVV10", "starting_structure": "a calculated one from the Alexandria database"}, "values": {"band_gap_eV": 0.98, "gap_type": "indirect", "valence_top_at": "near k = (0.2, 0, 0.43)", "conduction_bottom_at": "zone-boundary point k = (0.5, 0.5, −0.5)", "least_direct_gap_eV": 1.49, "least_direct_gap_at": "near k = (1, 0.37, −0.5)", "band_gap_with_spin_orbit_eV": 0.86, "least_direct_gap_with_spin_orbit_eV": 1.36}, "ground_state": {"method": "r²SCAN+rVV10", "program": "dft", "energy_above_hull_meV_per_atom": 59, "band_gap_eV": 0.74, "band_gap_with_spin_orbit_eV": 0.64, "magnetic_order": "none"}, "run_times": {"this_property": ["HSE06 single point with band energies, 2 runs (10 atoms): 16 s (15 k-points, bands at 5 k-points) and 41 s (81 k-points, bands at 7 k-points) on 16 vCPUs (Intel Xeon).", "HSE06+SOC single point with band energies (10 atoms, 15 k-points, bands at 5 k-points): 2.5 min on 16 vCPUs (Intel Xeon).", "Together these used 56 vCPU-minutes."]}}